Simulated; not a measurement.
{"step": "SiI2OC(CH3)(CHC(CH3)(O))* → acac* + SiI2*", "abbreviations": {"acac": "acetylacetonate, C5H7O2"}, "face": "CsCl-type RuSi(110)", "about": "Part of a network of reactions for the thermal atomic layer deposition of RuSi on itself. The slab was cut from the crystal at rev-vdW-DF2's lattice (a = 2.931 Å), and is 6.3 Å thick, with its lowest 50% of atoms held and Ru and Si outermost. In rev-vdW-DF2 it had the lowest surface energy of 8 endings of 5 low-index faces that aren't polar, each in its smallest cell, at chemical potentials midway between those of the film's equilibria with its two neighbouring solids. In rev-vdW-DF2's tests of this slab with Cl, CO and an adatom, a finer k-mesh than the energies' moved an energy of adsorption by up to 0.03 eV (1.5%), a wider cell (where the site was the same) by 0.02 eV (1.1%), and more held layers by 0.04 eV (2.2%), where the percentages are of those energies' mean size. The film is taken to be this form of the crystal, though it may grow in another, or be amorphous.", "method": "Plane-wave PAW DFT in our DFT code. rev-vdW-DF2 made the structures and vibrations, from starts that learned potentials proposed, and r²SCAN+rVV10, optB88-vdW and RPBE are single points on those structures. optB88-vdW is close kin to rev-vdW-DF2, so their agreement shows little, and RPBE has no dispersion, so it binds large fragments too weakly. A star marks what is adsorbed. Each fragment is alone in its cell on a clean face, where a film that grows is crowded and rough. Energies are electronic, with no zero-point energy unless they say so. The slab is Ru56Si56, with its lowest 56 atoms held, in a cell of 1.70 nm² by 25 Å, with a dipole correction. Its k-mesh is 2×2 shifted for structures and 3×3 for energies, which are extrapolated from a Gaussian smearing of 0.2 eV. Each energy had a search for lower electronic states. rev-vdW-DF2's also tested for a magnet, and the other methods have spin only where it found one. Wavenumbers are with the slab held still, so by the reduced mass the stretch of a bond to one of its atoms is too low, by up to about half where that atom is much the lighter. Reactants and products are each at their lowest found, and apart, from runs that aren't among those timed here. Atoms count as bonded within 1.22 times the sum of their covalent radii plus 0.1 Å, and hollows of different stacking aren't told apart.", "search": "The learned potential PET-MAD began 18 scans and 40 guesses with the bonds half made, and refined the lowest, which it also tried at 24 other places. Another learned potential climbed from 32 copies of the lowest tops. DFT tried 4 of the lowest paths, and a lower one may exist. Moves between sites and conformers are taken to be faster than the step. One calculator jumped between all these structures, which is the likely cause of any warning on its trajectory's energy.", "known_errors": ["Against 15 barriers of small molecules on Ru, Rh, Ir and NiAl, derived from measurements (three are those of functionals that match molecular beams, one of them RPBE), the mean absolute error was 0.41 eV (46% of the mean size) in rev-vdW-DF2, 0.50 (55%) in r²SCAN+rVV10, 0.35 (39%) in optB88-vdW and 0.16 (18%) in RPBE. On average rev-vdW-DF2 put the 7 from the gas 0.56 eV (77%) too low, the 5 splittings on the surface 0.29 eV (31%) too low and the 3 recombinations 0.28 eV (22%) too high. In rev-vdW-DF2, 29 differences between them of over 0.2 eV (0.87 on average) were 58% off, and 86% had the right sign. So rev-vdW-DF2 missed our pass mark (0.2 eV and 25%, with differences under 50% off and 85% right in sign). RPBE met it. Trends between faces are barely tested. No measured case had a halogen, a precursor or a large ligand, or was on Mo or a silicide.", "A random 162 steps were searched again on PET-MAD alone, about three times as hard and from another seed. In rev-vdW-DF2 its top was over 0.1 eV lower (about 14% of a typical barrier) in 24, and that much higher in 11. Only 10 of the lower ones were converged saddles that lead to the products, and those were at most 0.5 eV lower.", "As a test of the program alone, VASP made r²SCAN+rVV10 single points on the same structures for 1099 steps of smaller fragments without spin. Its barriers differed from our DFT code's by a mean 0.004 eV (0.6% of their mean size), and by at most 0.03."], "outcome": "The top is a saddle that was converged on DFT's forces, with a negative curvature along its mode. DFT relaxations from its two sides gave the structures before and after it. Those could stop at 0.05 eV/Å, so either may be a shelf and no true minimum.", "top_above_the_reactants_eV": {"rev-vdW-DF2": 1.02, "r²SCAN+rVV10": 1.25, "optB88-vdW": 0.94, "RPBE": 1.2, "range": "0.31 eV, 28% of their mean size (0.31 eV without RPBE)"}, "reaction_energy_eV": {"rev-vdW-DF2": 0.76, "r²SCAN+rVV10": 1.01, "optB88-vdW": 0.73, "RPBE": 0.86, "range": "0.28 eV, 33% of their mean size (0.28 eV without RPBE)", "signs": "agree"}, "rates": {"about": "By transition-state theory, at kT/h over the highest in free energy of the top and the two sides, with no tunnelling, diffusion or count of equivalent paths. Where two fragments meet, a constant is per site, and is to be multiplied by both coverages. The adsorbate's atoms vibrate harmonically on a rigid slab, with imaginary modes and those under 50 cm⁻¹ raised to that, which understates the entropy of what is loosely bound.", "°C": [200, 300, 400], "forward": {"rev-vdW-DF2_zero_point_change_to_the_top_eV": -0.03, "rev-vdW-DF2_prefactor_over_the_top_at_300_°C_per_s": "1.6e+12", "log10_rate_constant_per_s": {"rev-vdW-DF2": [1.6, 3.5, 4.8], "r²SCAN+rVV10": [-0.8, 1.5, 3.1], "optB88-vdW": [2.4, 4.2, 5.4], "RPBE": [-0.3, 1.9, 3.5], "range": [3.2, 2.7, 2.3], "range_without_RPBE": [3.2, 2.7, 2.3]}}, "backward": {"rev-vdW-DF2_zero_point_change_to_the_top_eV": 0.0, "rev-vdW-DF2_prefactor_over_the_top_at_300_°C_per_s": "4.5e+11", "log10_rate_constant_per_s": {"rev-vdW-DF2": [9.0, 9.4, 9.7], "r²SCAN+rVV10": [9.2, 9.6, 9.9], "optB88-vdW": [9.4, 9.8, 10.1], "RPBE": [8.2, 8.7, 9.2], "range": [1.2, 1.1, 0.9], "range_without_RPBE": [0.4, 0.4, 0.4]}}}, "in_rev-vdW-DF2": {"apart": {"SiI2OC(CH3)(CHC(CH3)(O))*": "O to 1 Ru; C to 1 Ru (×2); Si to 1 Ru; I to 1 Ru", "acac*": "O to 1 Ru; C to 1 Ru (×2); O to 1 Si", "SiI2*": "I to 1 Ru (×2); Si to 1 Ru"}, "along_the_path": {"before": {"eV_against_the_top_on_the_structures_mesh": -0.77, "parting_O14–Si15_Å": 1.73, "bonded": "O to 1 Si (×2); C to 1 Ru (×2); Si to 1 Ru and 1 Si; I to 1 Ru"}, "top": {"eV_against_the_top_on_the_structures_mesh": 0.0, "parting_O14–Si15_Å": 3.04, "bonded": "O to 1 Si (×2); C to 1 Ru (×2); Si to 1 Ru and 1 Si; I to 1 Ru"}, "after": {"eV_against_the_top_on_the_structures_mesh": -0.05, "parting_O14–Si15_Å": 3.33, "bonded": "O to 1 Si (×2); C to 1 Ru (×2); Si to 1 Ru and 1 Si; I to 1 Ru"}}, "at_the_top": {"bonds_to_the_slab_Å": {"O6–Si(s)": [1.77], "C7–Ru(s)": [2.31], "C9–Ru(s)": [2.23], "O14–Si(s)": [1.73], "Si15–Ru(s)": [2.28], "Si15–Si(s)": [2.73], "I16–Ru(s)": [2.83]}, "own_bonds_Å": {"C1–C5": 1.49, "C5–O6": 1.33, "C5–C7": 1.4, "C7–C9": 1.5, "C9–C10": 1.52, "C9–O14": 1.42, "Si15–I16": 2.6, "Si15–I17": 2.48}, "bader_charge_e": -1.32, "bader_charges_e": {"C1": 0.02, "C5": 0.58, "O6": -1.32, "C7": -0.12, "C9": 0.35, "C10": 0.03, "O14": -1.29, "Si15": 0.92, "I16": -0.28, "I17": -0.41}, "work_function_eV": {"clean": 5.13, "with_it": 4.57}, "d_band_centre_of_the_bonded_atoms_when_clean_eV": -1.32, "largest_move_of_a_slab_atom_Å": 0.54, "wavenumbers_cm-1": "16i 24 27 50 59 84 95 109 119 137 149 193 198 225 252 277 293 306 340 411 418 449 479 563 601 634 784 849 908 926 993 994 1014 1077 1137 1175 1305 1343 1349 1400 1406 1422 1428 1474 2899 2921 2968 3006 3014 3042 3045", "structure_Å": "C1 0.00 0.00 3.26; H2 0.47 -0.07 4.26; H3 -1.06 0.27 3.38; H4 0.09 -1.00 2.80; C5 0.75 1.02 2.47; O6 2.00 0.69 2.17; C7 0.25 2.29 2.15; H8 -0.71 2.54 2.61; C9 1.17 3.47 1.97; C10 2.14 3.71 3.11; H11 2.72 4.63 2.93; H12 2.84 2.87 3.23; H13 1.57 3.84 4.05; O14 0.33 4.59 1.81; Si15 -1.10 7.27 2.03; I16 -2.83 5.47 2.73; I17 -1.10 8.94 3.86; Si(s) 2.38 1.03 0.47; Ru(s) -0.29 1.91 -0.06; Ru(s) 2.14 3.45 -0.04; Si(s) -0.27 4.52 0.18; Si(s) -2.72 7.94 -0.06; Ru(s) -0.30 7.05 -0.09; Ru(s) -2.66 5.26 -0.08"}}, "notes": ["Whatever has over nine atoms other than H is in a wider cell than the rest. Each energy is taken against its own cell's clean slab."], "run_times": ["a search for a fragment's poses with the learned potential PET-MAD (129 atoms): 905 s on 16 vCPUs (AMD EPYC).", "a search for a step's saddles with the learned potential PET-MAD (129 atoms): 2,035 s on 16 vCPUs (AMD EPYC).", "rev-vdW-DF2 search for a saddle and its ends in our DFT code, with the learned potential PET-MAD choosing the steps, 2 runs (129 atoms): 756 to 1,498 s each on 16 vCPUs (AMD EPYC).", "rev-vdW-DF2 relaxation of a slab in our DFT code (112 atoms): 51 s on 16 vCPUs (AMD EPYC).", "rev-vdW-DF2 single point on a slab in our DFT code, with a search for lower electronic states, 3 runs (112 to 129 atoms): 32 to 715 s each on 16 vCPUs (AMD EPYC, Intel Xeon).", "r²SCAN+rVV10 single point on a slab in our DFT code, with a search for lower electronic states, 2 runs (112 to 129 atoms): 232 to 590 s each on 16 vCPUs (AMD EPYC, Intel Xeon).", "optB88-vdW single point on a slab in our DFT code, with a search for lower electronic states, 2 runs (112 to 129 atoms): 64 to 87 s each on 16 vCPUs (AMD EPYC).", "RPBE single point on a slab in our DFT code, with a search for lower electronic states, 2 runs (112 to 129 atoms): 51 to 69 s each on 16 vCPUs (AMD EPYC).", "searches for saddles and their ends with a learned potential, and not DFT (129 atoms): 37 s on one shared H100.", "rev-vdW-DF2 force constants of an adsorbate by finite differences in our DFT code, 3 runs (129 atoms): 683 to 2,243 s each on 16 vCPUs (AMD EPYC, Intel Xeon)."]}